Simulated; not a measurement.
{"formula": "Bi3AlS6", "space_group": "Cmc2_1", "property": "refractive index and optical absorption", "method": {"name": "r²SCAN+rVV10 by independent particles, moved to HSE06's gap, without excitons, local fields, phonons or spin–orbit coupling", "program": "dft", "known_error": "In our tests on 54 crystals with direct gaps over 1.2 eV, it missed the refractive index measured below the gap by 3% on average, while Abbe numbers were about a quarter too high, and absorption near the edge was often only half the measured."}, "notes": ["If p, d or f levels of Bi form a band edge, spin–orbit coupling mixes them, which can brighten a weak or forbidden transition, though not one that parity forbids.", "The onsets share the error of HSE06's gap. In our tests on 56 compounds of Tl, Pb or Bi, HSE06 without spin–orbit coupling missed the measured gap by 0.5 eV on average, and was usually too wide.", "Coordinates of k are in the reciprocal axes of the conventional cell.", "The remaining notes are on the crystal's structure and ground state.", "Without spin–orbit coupling, the gap in r²SCAN+rVV10 of a compound of Pb, Bi or Po can be far wider than the real one, as it is in PbTe and Bi₂Te₃.", "With spin–orbit coupling a gap in r²SCAN+rVV10 is usually too narrow, so it needn't be nearer the real one than the gap without."], "caution": "Some of these results are doubtful; see the notes after them.", "values": {"refractive_index_at_long_wavelengths": 3.19, "electronic_permittivity": 10.2, "refractive_index_at_589_nm": 3.73, "refractive_index_at_589_nm_by_polarisation": {"along a": 3.77, "along b": 3.69, "along c": 3.75}, "birefringence_at_long_wavelengths": 0.065, "birefringence_at_589_nm": 0.073, "abbe_number": null, "onset_of_direct_absorption_at_1_per_μm_eV": 2.45, "onset_above_band_gap_eV": 0.22, "onset_of_direct_absorption_at_10_per_μm_eV": 2.61, "direct_absorption_at_589_nm_per_μm": 0, "efficiency_of_an_ideal_solar_cell_0.5_μm_thick_by_direct_absorption_percent": 12.2}, "structure": {"cell": {"a": 10.965, "b": 13.591, "c": 6.534}, "sites": [["Bi", "4a", 0, 0.1032, 0], ["Bi", "8b", 0.1858, 0.396, 0.0675], ["Al", "4a", 0, 0.3018, 0.6145], ["S", "4a", 0, 0.2801, 0.2763], ["S", "4a", 0, 0.454, 0.7527], ["S", "8b", 0.1609, 0.027, 0.2866], ["S", "8b", 0.163, 0.2357, 0.7781]], "relaxed_in": "r²SCAN+rVV10", "starting_structure": "a calculated one from the Alexandria database"}, "ground_state": {"method": "r²SCAN+rVV10", "program": "dft", "energy_above_hull_meV_per_atom": 36, "magnetic_order": "none"}, "notes_on_the_results": {"notes": ["Every transition is moved up by 0.40 eV, which makes the least direct gap 2.36 eV, as in HSE06. The band gap in HSE06 is 2.23 eV, and without phonons nothing is absorbed between the two.", "The transition across r²SCAN+rVV10's least direct gap, at the zone-boundary point k = (0, 1, 0), is forbidden or nearly so: its Kane energy 2|p|²/m is under 0.01 eV. The first transition at that point whose mean Kane energy is 1 eV or more lies 0.35 eV higher.", "The polarisations' onsets lie close together: their spread, from where one reaches 1 per μm to where all do, is 0.04 eV.", "Up to 9 eV, the mean ε₂, smoothed, has a peak of 19 at 3.7 eV.", "The mean index rises by 0.8572 from 656 to 486 nm, for an Abbe number of 3.2, which doesn't count, since the crystal absorbs at or near those wavelengths.", "Sunlight (AM1.5G) offers 10.2 mA/cm² above the band gap of 2.23 eV, of which a film 500 nm thick on a mirror, with no reflection at its front, absorbs 6.9 by direct transitions. With only the radiative loss of a perfect absorber with that gap, a film's efficiency would be 12.2%.", "Spin–orbit coupling, which is left out, narrows the least direct gap by 0.67 eV, and may move the onsets by as much. The absorption at 589 nm could then be much stronger. A solar cell's efficiency could be far from this one."]}, "run_times": {"this_property": ["HSE06 single point with band energies (20 atoms, 36 k-points, bands at 9 k-points): 55 s on 32 vCPUs (AMD EPYC).", "r²SCAN+rVV10 single point with independent-particle optics, 2 runs (20 atoms, 48 k-points): 65 s (1 k-point for the optics, 35 empty bands) and 15 min (89 empty bands) on 4 vCPUs (AMD EPYC).", "Together these used 92 vCPU-minutes."]}}